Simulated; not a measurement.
{"formula": "Sr3Ni2Ir7", "space_group": "R-3m", "property": "optical response and colour of a metal", "method": {"name": "r²SCAN", "program": "dft", "known_error": "In our tests on 21 metals, its reflectance near 633 nm missed the measured one by 4 percentage points in the median, but by 19 to 28 in copper, TiN and AuAl₂, and in an earlier test by 38 in VN."}, "notes": ["The spectrum is that of independent particles, without local fields or spin–orbit coupling. The free electrons' damping isn't calculated, but taken as 0.1 eV. The transitions between bands are smeared by 0.1 eV, and their lifetimes, which would smooth peaks and dips, are left out.", "A reflectance is a flat surface's at normal incidence, and the colour is that of its mirror reflection in daylight. They and ε are means over polarisations. The film is free-standing and has that mean ε, and the sunlight is AM1.5G. The sphere is far smaller than the wavelength, and a value for a range is a mean over photon energy.", "The lowest plasmon is taken as the first energy at which ε₁ rises through zero with an ε₂ under 2, or under 5 if that zero is sharp. The strongest peak of energy loss can lie far higher. Over 8 eV ε₁ often grazes zero, so the plasmon can be many eV wide, and another zero could have counted. Its energy hasn't been tested against measurement."], "structure": {"cell": {"a": 5.361, "c": 25.512}, "sites": [["Sr", "3a", 0, 0, 0], ["Sr", "6c", 0, 0, 0.1412], ["Ni", "6c", 0, 0, 0.3325], ["Ir", "3b", 0, 0, 0.5], ["Ir", "18h", 0.1654, 0.8346, 0.4106]], "relaxed_in": "r²SCAN", "starting_structure": "a guess, made by putting other elements into another crystal's structure, and relaxing or resizing it with learned potentials"}, "values": {"unscreened_plasma_energy_of_free_electrons_eV": 3.41, "least_unscreened_plasma_energy_over_polarisations_eV": 2.67, "polarisation_of_plasmon_and_onset": "across c", "lowest_plasmon_eV": 22.17, "interband_onset_eV": null, "reflectance_percent": {"450 nm": 67, "550 nm": 69, "633 nm": 67, "650 nm": 67}, "permittivity_at_633_nm": {"ε1": -9.9, "ε2": 33}, "interband_ε2": {"0.5 eV": 79, "0.75 eV": 63, "1 eV": 54, "1.25 eV": 46, "1.5 eV": 42, "2 eV": 32, "3 eV": 11, "5 eV": 6.5}, "plasmonic_quality_−ε1/ε2_at_633_nm": 0.3, "colour_CIELAB": {"L*": 86, "a*": -2, "b*": 1, "C*": 2}, "sunlight_absorbed_by_an_opaque_piece_percent": 32, "daylight_through_a_10_nm_film_percent": 14, "width_of_hyperbolic_range_eV": 0.0, "absorption_of_a_small_sphere_in_water_um2_per_um3": {"400 to 700 nm": 12, "700 to 1350 nm": 3.2}, "mean_interband_ε2_from_800_to_2500_nm": 54}, "ground_state": {"method": "r²SCAN", "program": "dft", "energy_above_hull_meV_per_atom": 39, "magnetic_order": "none"}, "notes_on_the_results": {"notes": ["The free electrons' plasma energy is 3.41 eV (3.7 across c and 2.7 along c). The plasmon is given for light polarised across c, where the crystal conducts best. That polarisation's ε₁ first rises through zero at 0.91 eV, but with an ε₂ of 56 that is too damped to count as a plasmon. The lowest zero that is sharp, or has little loss, is the plasmon at 22.17 eV.", "For light polarised across c, the ε₂ of the transitions between bands is already over 1 at 0.3 eV, the lowest energy that is looked at, so no onset is given. A clear window, in which it stays under 1 just above the plasmon, is looked for only where the plasmon lies under 5 eV.", "The absorption of a small sphere of it in water has no strong, clear peak between 0.5 and 5 eV, but rises to 80 μm² per μm³ by 5 eV. The sphere's plasmon needs ε₁ near −3.5 and a small ε₂.", "From 0.51 eV to 0.88 eV, ε₁ is negative for one polarisation and positive for another, and that is the widest of several such stretches. But to count as hyperbolic it has to be larger in size than ε₂ in both, and no such range is 0.05 eV wide. Within that stretch it comes nearest at 0.68 eV, where ε is −7.9 + 64i across c and 8.5 + 75i along c."]}, "run_times": {"this_property": ["r²SCAN single point with independent-particle optics (12 atoms, 256 k-points, 217 bands, k·p interpolation between the k-points): 2.5 min on 4 vCPUs (AMD EPYC)."]}}